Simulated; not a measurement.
{"title": "Ligand swap with a co-reactant, on α-cristobalite SiO₂(101) with 4.9 single silanols per nm²: first WF₆ binds at O–H and loses F as HF; and in this step SiH₄ swaps H for the grafted group's F", "sort": "ligand swap with a co-reactant", "process": "Steps of this sort occur in a co-reactant's half-cycle of atomic layer deposition. These molecules and this surface are one of many combinations that were calculated for comparison, and need not be a working process.", "equation": "O–WF₅* + SiH₄ → O–WHF₄* + SiH₃F", "notation": "A star marks what is bound to the surface. The atoms before a grafted atom count the surface's hydrogens that its ligands have taken, and it may be bonded to more.", "surface": "α-cristobalite SiO₂(101) with 4.9 single silanols per nm², carrying the product of O–H* + WF₆ → O–WF₅* + HF. Its W atom is bonded to one O of the face's own", "molecules": ["WF₆, tungsten hexafluoride", "SiH₄, silane"], "series": [{"series": "on α-cristobalite SiO₂(101) with 4.9 single silanols per nm²: first MF₆ binds at O–H and loses F as HF; and in this step SiH₄ swaps H for the grafted group's F", "what_changes": "the central atom M", "here": "W"}, {"series": "on α-cristobalite SiO₂(101) with 4.9 single silanols per nm²: first WF₆ binds at O–H and loses F as HF; and in this step a molecule swaps H for the grafted group's F", "what_changes": "the molecule", "here": "SiH₄"}], "method": {"slab": "The slab was cut from the bulk crystal, with two sheets of tetrahedra. Its lowest layers are held at the bulk's places, and their cut bonds are capped with H. Its top was annealed with the learned potential PET-MAD-S 1.6, and r²SCAN+rVV10 then chose among several forms. The cell has r²SCAN+rVV10's own lattice constants. For this record DFT relaxed all but the 40 held atoms of the slab's 117 (WSi₃₂H₁₅O₆₄F₅), in a periodic cell of 12.86 by 12.86 Å at 99° (1.63 nm²) that is 25 Å high.", "dft": "Plane-wave PAW DFT in our DFT code, with a cutoff of 570 eV (around which the plane waves fade out), the Γ point alone, Gaussian smearing of 0.01 eV and a dipole correction. Each gas is one molecule in a box, at the same cutoff. Structures were converged on r²SCAN+rVV10's own forces, to 0.03 eV/Å unless a doubt says otherwise, by our optimiser, in which a learned potential only chooses the next point. Each energy is then a single point with a search for lower electronic states, magnetic ones included. The values in HSE06-D3(BJ), rev-vdW-DF2, RPBE and ωB97M-V are such single points on r²SCAN+rVV10's structures, and not those methods' own minima or saddles. RPBE has no dispersion term, so can put a state that dispersion binds, as it does a large adsorbed molecule, far too high.", "search": "Paths were searched with the potential PET-MAD (PET-MAD-S 1.6, learned from r²SCAN without spin), with D3(BJ) added. From 4 choices of reacting atoms it relaxed 224 poses with the bonds half made, tried to climb from 32 of them to saddles, and drove the bonds from 20 other starts, and found 22 paths, repeats included. A second learned potential made 186 further searches for saddles and relaxed 200 poses of the adsorbed gas. The path that is given began as the second potential's proposal. 6 of the lowest paths were then tried in DFT. The record gives one that runs downhill from the gas if there is one, and otherwise the lowest, preferring those without side reactions. Each saddle has a negative curvature in DFT, and was followed down on both sides. A lower path, or another reaction altogether, may exist. Any barrier between the gas and the path's start wasn't searched for in DFT.", "zero_point_terms": "They are harmonic, from the vibrations of 12 atoms at and around the reacting bonds, with all the others held. Each is for r²SCAN+rVV10's own states, and needn't suit a method whose value is between others.", "warnings": "The optimiser's points go through the program's interface for dynamics, which can warn of a trajectory's energy whenever the search jumps to an unrelated structure. A real change of electronic state at a given structure shows against its single point, and is then listed as a doubt."}, "known_errors": ["This sort of step hasn't been checked against measurements. Where 17 of our saddles' energies from the gas were set against experiments, mostly for small molecules on silicon and metals, r²SCAN+rVV10 was off by 0.38 eV on average (70% of their mean size), and too low in 16. On the same structures the error was 0.30 eV (55%) in rev-vdW-DF2, 0.28 eV (51%) in RPBE.", "In 97 random steps of this kind, searched with one potential, a second search with twice the tries found a path more than 0.1 eV lower, or one with no barrier, in 16, where barriers averaged 0.9 eV. Three slower ones hadn't ended, and neither search can find a mechanism that wasn't among its routes.", "On our structures, mostly of non-metals, VASP's single points repeated 133 of r²SCAN+rVV10's barriers to 0.008 eV on average (1% of their mean size), and 159 reaction energies to 0.012 eV (1%). A finer k-mesh moved such values by under 0.01 eV on average (under 1%), and by 0.17 eV at most.", "Energies are electronic ones, extrapolated to no smearing, with no zero-point, thermal or entropy terms and no spin–orbit coupling. They hold for this slab and coverage, and the slab's size wasn't varied for this case."], "doubts": ["Some of these results are doubtful; see the notes after them."], "reacting_bonds": {"site_and_mechanism": "through a ring of four atoms", "bonds_to_form": ["W112–H119", "Si118–F114"], "bonds_to_break": ["H119–Si118"], "bonds_free_to_break_or_stay": ["W112–F114"]}, "outcome": "One saddle was found on the path.", "values": [{"quantity": "barrier", "definition": "The energy of the saddle less that of the path's start.", "eV": {"r²SCAN+rVV10": 1.02, "HSE06-D3(BJ)": 1.1, "rev-vdW-DF2": 1.05, "RPBE": 1.25, "ωB97M-V": 1.08}, "agreement": "The slab's 4 methods with dispersion span 0.08 eV, or 8% of r²SCAN+rVV10's value.", "zero_point_term_to_add_eV": {"r²SCAN+rVV10": 0.06}}, {"quantity": "saddle's energy from the gas", "definition": "The energy of the saddle less that of the reactants apart. It's negative where the saddle lies below the gas's level.", "eV": {"r²SCAN+rVV10": 0.74, "HSE06-D3(BJ)": 0.78, "rev-vdW-DF2": 0.82, "RPBE": 1.43, "ωB97M-V": 0.79}, "agreement": "The slab's 4 methods with dispersion agree on the sign, and span 0.08 eV, or 11% of r²SCAN+rVV10's value. RPBE, without dispersion, has the same sign as r²SCAN+rVV10.", "zero_point_term_to_add_eV": {"r²SCAN+rVV10": 0.1}}, {"quantity": "reverse barrier", "definition": "The energy of the saddle less that of the path's end.", "eV": {"r²SCAN+rVV10": 0.57, "HSE06-D3(BJ)": 0.65, "rev-vdW-DF2": 0.53, "RPBE": 0.59, "ωB97M-V": 0.79}, "agreement": "The slab's 4 methods with dispersion span 0.26 eV, or 46% of r²SCAN+rVV10's value.", "zero_point_term_to_add_eV": {"r²SCAN+rVV10": -0.01}}, {"quantity": "largest rise", "definition": "Each method's own largest rise from one state to a later one, between the reactants and the products, among the states that it calculated. In r²SCAN+rVV10 it's from the path's start to the saddle.", "eV": {"r²SCAN+rVV10": 1.02, "HSE06-D3(BJ)": 1.1, "rev-vdW-DF2": 1.05, "RPBE": 1.43, "ωB97M-V": 1.08}, "agreement": "The slab's 4 methods with dispersion span 0.08 eV, or 8% of r²SCAN+rVV10's value.", "zero_point_term_to_add_eV": {"r²SCAN+rVV10": 0.06}}, {"quantity": "adsorption energy", "definition": "The energy of the path's start less that of the reactants apart. It's negative where the gas binds, before it reacts. Only places near the reacting sites were searched.", "eV": {"r²SCAN+rVV10": -0.28, "HSE06-D3(BJ)": -0.32, "rev-vdW-DF2": -0.24, "RPBE": 0.18, "ωB97M-V": -0.29}, "agreement": "The slab's 4 methods with dispersion agree on the sign, and span 0.08 eV, or 29% of r²SCAN+rVV10's value. RPBE, without dispersion, has the opposite sign to r²SCAN+rVV10.", "zero_point_term_to_add_eV": {"r²SCAN+rVV10": 0.04}}, {"quantity": "reaction energy", "definition": "The energy of the products apart less that of the reactants apart. It's negative where the step releases energy. The surface after was relaxed from this path's end, and may not be in its lowest form.", "eV": {"r²SCAN+rVV10": 0.46, "HSE06-D3(BJ)": 0.33, "rev-vdW-DF2": 0.44, "RPBE": 0.45, "ωB97M-V": 0.26}, "agreement": "The slab's 4 methods with dispersion agree on the sign, and span 0.20 eV, or 43% of r²SCAN+rVV10's value. RPBE, without dispersion, has the same sign as r²SCAN+rVV10.", "zero_point_term_to_add_eV": {"r²SCAN+rVV10": 0.04}}, {"quantity": "reaction energy to the lowest product found", "definition": "The same equation's energy, to the lowest product of a separate search over sites and conformers, which a learned potential proposed and DFT relaxed. No path to that product was calculated. This case's series take this value. Its route or site, before it relaxed: through a ring of four atoms. In it W112 is bonded to H119, F113, O105, F116, F115 and F117; H119 is bonded to W112. It's the lower of the two in r²SCAN+rVV10, but in HSE06-D3(BJ), rev-vdW-DF2 and RPBE the product of the plain reaction energy lies lower.", "eV": {"r²SCAN+rVV10": 0.38, "HSE06-D3(BJ)": 0.41, "rev-vdW-DF2": 0.48, "RPBE": 0.92, "ωB97M-V": 0.19}, "agreement": "The slab's 4 methods with dispersion agree on the sign, and span 0.29 eV, or 76% of r²SCAN+rVV10's value. RPBE, without dispersion, has the same sign as r²SCAN+rVV10."}, {"quantity": "reaction energy before anything leaves", "definition": "The energy of the path's end less that of the reactants apart.", "eV": {"r²SCAN+rVV10": 0.18, "HSE06-D3(BJ)": 0.13, "rev-vdW-DF2": 0.29, "RPBE": 0.84, "ωB97M-V": 0.0}, "agreement": "The slab's 4 methods with dispersion span 0.29 eV, or 161% of r²SCAN+rVV10's value. RPBE, without dispersion, has the same sign as r²SCAN+rVV10.", "zero_point_term_to_add_eV": {"r²SCAN+rVV10": 0.11}}, {"quantity": "desorption energy of what leaves", "definition": "The energy of the products apart less that of the path's end. It includes the surface's relaxation afterwards, and no barrier to it was searched for.", "eV": {"r²SCAN+rVV10": 0.29, "HSE06-D3(BJ)": 0.21, "rev-vdW-DF2": 0.15, "RPBE": -0.39, "ωB97M-V": 0.26}, "agreement": "The slab's 4 methods with dispersion agree on the sign, and span 0.14 eV, or 48% of r²SCAN+rVV10's value. RPBE, without dispersion, has the opposite sign to r²SCAN+rVV10.", "zero_point_term_to_add_eV": {"r²SCAN+rVV10": -0.07}}], "rate_constants": {"about": "log₁₀ of rates in s⁻¹ over one saddle at one site, by harmonic transition-state theory. Each takes its method's energies, and r²SCAN+rVV10's quantum vibrations of the atoms that the zero-point terms cover, with those under 50 cm⁻¹ raised to that. The spread is that of the methods with dispersion. It isn't the whole error, since tunnelling, other paths, anharmonic motion and the other atoms' entropy are left out. None is given where a barrier is too low for the theory, or from a molecule that the method binds by under 3kT. They haven't been checked against measurements, and aren't rates of growth or etching.", "tables": [{"of": "From the gas over the saddle. It's for a free site and an ideal gas at 1 Torr, and holds while adsorbed molecules mostly desorb again. None is given where they would mostly fill the site.", "rates": [{"celsius": 100, "log10_per_second": {"r²SCAN+rVV10": -9.6, "HSE06-D3(BJ)": -10.1, "rev-vdW-DF2": -10.6, "RPBE": -18.9, "ωB97M-V": -10.2}, "spread_in_decades": 1.0}, {"celsius": 200, "log10_per_second": {"r²SCAN+rVV10": -7.2, "HSE06-D3(BJ)": -7.6, "rev-vdW-DF2": -8.0, "RPBE": -14.6, "ωB97M-V": -7.7}, "spread_in_decades": 0.8}, {"celsius": 300, "log10_per_second": {"r²SCAN+rVV10": -5.7, "HSE06-D3(BJ)": -6.0, "rev-vdW-DF2": -6.3, "RPBE": -11.7, "ωB97M-V": -6.1}, "spread_in_decades": 0.6}, {"celsius": 400, "log10_per_second": {"r²SCAN+rVV10": -4.5, "HSE06-D3(BJ)": -4.8, "rev-vdW-DF2": -5.1, "RPBE": -9.7, "ωB97M-V": -4.9}, "spread_in_decades": 0.6}]}, {"of": "From the path's start over the saddle. The molecule can desorb instead, so this doesn't rank gases by how readily they react.", "rates": [{"celsius": 100, "log10_per_second": {"r²SCAN+rVV10": -3.6, "HSE06-D3(BJ)": -4.6, "rev-vdW-DF2": -4.0, "RPBE": null, "ωB97M-V": -4.4}, "spread_in_decades": 1.0}, {"celsius": 200, "log10_per_second": {"r²SCAN+rVV10": -0.6, "HSE06-D3(BJ)": -1.4, "rev-vdW-DF2": -1.0, "RPBE": null, "ωB97M-V": -1.3}, "spread_in_decades": 0.8}, {"celsius": 300, "log10_per_second": {"r²SCAN+rVV10": 1.3, "HSE06-D3(BJ)": 0.6, "rev-vdW-DF2": 1.0, "RPBE": null, "ωB97M-V": 0.7}, "spread_in_decades": 0.7}, {"celsius": 400, "log10_per_second": {"r²SCAN+rVV10": 2.7, "HSE06-D3(BJ)": 2.1, "rev-vdW-DF2": 2.4, "RPBE": null, "ωB97M-V": 2.2}, "spread_in_decades": 0.6}]}, {"of": "Backwards from the path's end over the saddle. The molecule can desorb instead, so this doesn't rank gases by how readily they react.", "rates": [{"celsius": 100, "log10_per_second": {"r²SCAN+rVV10": 3.9, "HSE06-D3(BJ)": 2.8, "rev-vdW-DF2": null, "RPBE": null, "ωB97M-V": 0.8}}, {"celsius": 200, "log10_per_second": {"r²SCAN+rVV10": 5.4, "HSE06-D3(BJ)": 4.6, "rev-vdW-DF2": null, "RPBE": null, "ωB97M-V": 3.0}}, {"celsius": 300, "log10_per_second": {"r²SCAN+rVV10": 6.5, "HSE06-D3(BJ)": null, "rev-vdW-DF2": null, "RPBE": null, "ωB97M-V": 4.5}}, {"celsius": 400, "log10_per_second": {"r²SCAN+rVV10": 7.2, "HSE06-D3(BJ)": null, "rev-vdW-DF2": null, "RPBE": null, "ωB97M-V": 5.5}}]}]}, "states": {"about": "All of these are r²SCAN+rVV10's, unless a key names another method. An atom's number is its place in the cell, and a bonded neighbour is any atom within about 1.3 times the sum of the covalent radii, which at a saddle can be a mere contact. Energies count from the surface before the step, with any arriving gas far away. An imaginary wavenumber is from DFT's curvature along a direction that the optimiser's model gave, so its size is a lower limit. Stiff vibrations are the harmonic ones above 1300 cm⁻¹, of the atoms around the reacting bonds alone. A slab's gap and edges are those of the whole thin slab at its k-points, surface states and underside included, so they aren't the material's own. Where a molecule has no bound empty level, its LUMO is a state of its box. The dipole is the whole cell's, and is positive where its positive end is on top.", "in_order": [{"state": "the surface before the step", "is": "a minimum", "lengths_Å": {"W112–F114": 1.84}, "bonded_neighbours_Å": {"W112": "O105 1.83, F116 1.84, F114 1.84, F113 1.85, F117 1.86, F115 1.87", "F114": "W112 1.84"}, "bader_charges_e": {"W112": 3.46, "F114": -0.59}, "gap_eV": {"r²SCAN+rVV10": 3.39, "HSE06-D3(BJ)": 4.57}, "band_edges_from_the_vacuum_eV": {"r²SCAN+rVV10": {"highest_filled": -8.51, "lowest_empty": -5.12}, "HSE06-D3(BJ)": {"highest_filled": -9.4, "lowest_empty": -4.84}}, "dipole_e_Å": -0.3}, {"state": "the arriving gas", "is": "a molecule of SiH₄", "lengths_Å": {"H119–Si118": 1.48}, "stiff_vibrations_per_cm": [2238, 2242, 2243, 2243], "bonded_neighbours_Å": {"Si118": "H122 1.48, H120 1.48, H121 1.48, H119 1.48", "H119": "Si118 1.48"}, "bader_charges_e": {"Si118": 2.77, "H119": -0.69}, "homo_lumo_gap_eV": {"r²SCAN+rVV10": 8.81, "HSE06-D3(BJ)": 9.02}}, {"state": "the path's start", "is": "a minimum", "energy_eV": -0.28, "lengths_Å": {"W112–H119": 3.92, "Si118–F114": 3.45, "H119–Si118": 1.48, "W112–F114": 1.84}, "stiff_vibrations_per_cm": [2229, 2233, 2239, 2242], "bonded_neighbours_Å": {"W112": "O105 1.83, F116 1.84, F114 1.84, F113 1.85, F117 1.86, F115 1.87", "F114": "W112 1.84", "Si118": "H121 1.48, H120 1.48, H122 1.48, H119 1.48", "H119": "Si118 1.48"}, "bader_charges_e": {"W112": 3.46, "F114": -0.6, "Si118": 2.77, "H119": -0.69, "sum over the atoms from the gas": 0.02}, "gap_eV": {"r²SCAN+rVV10": 3.38, "HSE06-D3(BJ)": 4.43}, "dipole_e_Å": -0.3}, {"state": "the saddle", "is": "a saddle", "energy_eV": 0.74, "lengths_Å": {"W112–H119": 1.87, "Si118–F114": 1.96, "H119–Si118": 1.62, "W112–F114": 2.04}, "angles_deg": {"Si118–H119–W112": 123, "F114–W112–H119": 65, "H119–Si118–F114": 72, "W112–F114–Si118": 100}, "imaginary_wavenumber_per_cm": 193, "stiff_vibrations_per_cm": [1473, 1784, 2131, 2260, 2290], "bonded_neighbours_Å": {"W112": "O105 1.83, F113 1.85, F116 1.85, F117 1.88, F115 1.91, F114 2.04, H119 1.87", "F114": "Si118 1.96, W112 2.04", "Si118": "H122 1.47, H121 1.47, H120 1.50, H119 1.62, F114 1.96", "H119": "Si118 1.62, W112 1.87"}, "bader_charges_e": {"W112": 3.31, "F114": -0.76, "Si118": 2.86, "H119": -0.55}, "gap_eV": {"r²SCAN+rVV10": 3.18, "HSE06-D3(BJ)": 4.16}, "dipole_e_Å": -0.27}, {"state": "the path's end", "is": "a minimum", "energy_eV": 0.18, "lengths_Å": {"W112–H119": 1.7, "Si118–F114": 1.63, "H119–Si118": 3.04, "W112–F114": 2.48}, "stiff_vibrations_per_cm": [1990, 2272, 2288, 2297], "bonded_neighbours_Å": {"W112": "H119 1.70, O105 1.83, F113 1.85, F116 1.85, F117 1.89, F115 1.90, F114 2.48", "F114": "Si118 1.63, W112 2.48", "Si118": "H120 1.47, H121 1.47, H122 1.47, F114 1.63", "H119": "W112 1.70"}, "bader_charges_e": {"W112": 3.16, "F114": -0.86, "Si118": 2.94, "H119": -0.27}, "gap_eV": {"r²SCAN+rVV10": 3.84, "HSE06-D3(BJ)": 5.01}, "dipole_e_Å": -0.11}, {"state": "the surface after the step", "is": "a minimum", "lengths_Å": {"W112–H119": 1.71}, "stiff_vibrations_per_cm": [2040], "bonded_neighbours_Å": {"W112": "H119 1.71, O105 1.82, F116 1.83, F113 1.85, F115 1.88, F117 1.90", "H119": "W112 1.71"}, "bader_charges_e": {"W112": 3.18, "H119": -0.29}, "gap_eV": {"r²SCAN+rVV10": 3.45, "HSE06-D3(BJ)": 4.69}, "band_edges_from_the_vacuum_eV": {"r²SCAN+rVV10": {"highest_filled": -8.52, "lowest_empty": -5.07}, "HSE06-D3(BJ)": {"highest_filled": -9.41, "lowest_empty": -4.72}}, "dipole_e_Å": -0.31}, {"state": "the leaving gas", "is": "a molecule of SiH₃F", "lengths_Å": {"Si118–F114": 1.6}, "stiff_vibrations_per_cm": [2248, 2253, 2254], "bonded_neighbours_Å": {"F114": "Si118 1.60", "Si118": "H120 1.48, H122 1.48, H121 1.48, F114 1.60"}, "bader_charges_e": {"F114": -0.87, "Si118": 2.96}, "homo_lumo_gap_eV": {"r²SCAN+rVV10": 8.01, "HSE06-D3(BJ)": 8.6}}]}, "structures": {"about": "Positions in Å of the reacting groups and the atoms that hold them, with the vacuum along +z. The slab is periodic in its plane, so two bonded atoms may be printed a cell apart. The minima and saddles are r²SCAN+rVV10's.", "the path's start": "O105 4.90 11.70 14.24; W112 4.39 11.60 16.00; F113 3.82 11.61 17.76; F114 5.57 12.93 16.47; F115 3.05 12.87 15.67; F116 5.61 10.29 16.38; F117 3.12 10.28 15.67; Si118 4.63 16.18 15.76; H119 4.93 15.24 14.65; H120 4.21 17.49 15.22; H121 5.83 16.35 16.61; H122 3.53 15.61 16.58", "the saddle": "O105 4.90 11.68 14.21; W112 4.49 11.90 15.98; F113 4.36 12.59 17.68; F114 6.49 12.10 16.32; F115 3.14 13.16 15.49; F116 5.10 10.24 16.53; F117 2.90 10.90 16.03; Si118 6.71 14.01 15.97; H119 5.17 13.60 15.64; H120 6.30 15.33 15.38; H121 7.90 13.61 15.22; H122 6.85 14.23 17.42", "the path's end": "O105 4.86 11.66 14.21; W112 4.37 12.13 15.91; F113 4.66 13.06 17.48; F114 6.79 12.72 15.85; F115 2.77 13.15 15.78; F116 5.43 10.82 16.69; F117 2.99 10.85 15.91; Si118 7.65 14.08 16.14; H119 4.78 13.65 15.25; H120 7.68 14.86 14.90; H121 8.99 13.60 16.54; H122 6.97 14.80 17.23"}, "notes_on_the_results": {"doubts": ["The program warned of the lowest product in HSE06-D3(BJ) (dispersion reference change)."]}, "run_times": ["search for the lowest product with the learned potential PET-MAD and D3(BJ), 2 runs (119 to 122 atoms): 381 to 587 s each on 16 vCPUs (AMD EPYC, Intel Xeon).", "first guesses at the step's saddles with the learned potential PET-MAD and D3(BJ), 2 runs (119 to 122 atoms): 265 to 287 s each on 16 vCPUs (Intel Xeon).", "relaxations with a learned potential, and not DFT, 3 runs (117 to 122 atoms): 20 to 53 s each on one shared H100.", "checks of the proposed structures with the learned potential PET-MAD and D3(BJ), 3 runs (119 to 122 atoms): 38 to 187 s each on 8 vCPUs (AMD EPYC, Intel Xeon).", "r²SCAN+rVV10 relaxation in our DFT code, with the learned potential PET-MAD choosing the steps, 16 runs (112 to 122 atoms): 35 to 204 s each on 16 vCPUs (AMD EPYC, Intel Xeon).", "r²SCAN+rVV10 single point in our DFT code, with a search for lower electronic states, 19 runs (112 to 122 atoms): 46 to 278 s each on 16 vCPUs (AMD EPYC, AMD EPYC 9R45, Intel Xeon).", "r²SCAN+rVV10 relaxation of a molecule in our DFT code, with the learned potential PET-MAD choosing the steps, 3 runs (5 to 7 atoms): 14 to 30 s each on 8 vCPUs (AMD EPYC, Intel Xeon).", "r²SCAN+rVV10 single point of a molecule in our DFT code, with a search for lower electronic states, 3 runs (5 to 7 atoms): 24 to 41 s each on 8 vCPUs (AMD EPYC, Intel Xeon).", "search for the step's paths with the learned potential PET-MAD and D3(BJ) (122 atoms): 2,733 s on 16 vCPUs (AMD EPYC).", "searches for saddles and their ends with a learned potential, and not DFT, 3 runs (122 atoms): 32 to 92 s each on one shared H100.", "turning groups about their bonds, with no energies: 4 s on 4 vCPUs (AMD EPYC).", "r²SCAN+rVV10 search for saddles and their ends in our DFT code, with the learned potential PET-MAD choosing the steps (122 atoms): 979 s on 16 vCPUs (AMD EPYC).", "rev-vdW-DF2 single point in our DFT code, with a search for lower electronic states, 2 runs (117 atoms): 47 to 54 s each on 16 vCPUs (AMD EPYC).", "RPBE single point in our DFT code, with a search for lower electronic states, 2 runs (117 atoms): 35 to 41 s each on 16 vCPUs (AMD EPYC, Intel Xeon).", "HSE06-D3(BJ) single point in our DFT code, with a search for lower electronic states (117 atoms): 16 s on one H100.", "ωB97M-V single point in our DFT code, with a search for lower electronic states (117 atoms): 30 s on one H100.", "rev-vdW-DF2 single point of a molecule in our DFT code, with a search for lower electronic states, 2 runs (5 atoms): 16 to 62 s each on 8 vCPUs (AMD EPYC, Intel Xeon).", "RPBE single point of a molecule in our DFT code, with a search for lower electronic states, 2 runs (5 atoms): 6 to 34 s each on 8 vCPUs (AMD EPYC, Intel Xeon).", "HSE06-D3(BJ) single point of a molecule in our DFT code, with a search for lower electronic states, 2 runs (5 atoms): 16 to 46 s each on 8 vCPUs (AMD EPYC, Intel Xeon).", "ωB97M-V single point of a molecule in our DFT code, with a search for lower electronic states, 2 runs (5 atoms): 47 to 175 s each on 8 vCPUs (AMD EPYC, Intel Xeon).", "HSE06-D3(BJ) single point in our DFT code, with a search for lower electronic states (117 atoms): 12 s on one H200.", "ωB97M-V single point in our DFT code, with a search for lower electronic states (117 atoms): 25 s on one H200.", "rev-vdW-DF2 single points on 4 structures in our DFT code, with a search for lower electronic states (122 atoms): 226 s on 16 vCPUs (AMD EPYC).", "RPBE single points on 4 structures in our DFT code, with a search for lower electronic states (122 atoms): 148 s on 16 vCPUs (Intel Xeon).", "HSE06-D3(BJ) single points on 4 structures in our DFT code, with a search for lower electronic states (122 atoms): 83 s on one H100.", "ωB97M-V single points on 4 structures in our DFT code, with a search for lower electronic states (122 atoms): 151 s on one H100.", "r²SCAN+rVV10 force constants by finite differences in our DFT code, 5 runs (117 to 122 atoms): 445 to 890 s each on 16 vCPUs (AMD EPYC, Intel Xeon).", "r²SCAN+rVV10 force constants by finite differences in our DFT code, 2 runs (5 atoms): 113 to 251 s each on 8 vCPUs (AMD EPYC, Intel Xeon)."]}